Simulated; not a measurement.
{"formula": "Ca7NbSi2N9", "space_group": "P2_1/m", "property": "surface energy and band edges", "of": {"face": "(1 0 1)", "termination": "N, with Ca at 1.21 Å beneath it as cut"}, "method": {"name": "r²SCAN on a slab, with HSE06 for the band edges that are marked so", "program": "dft", "known_error": "In our tests on ten faces, ionisation energies were on average 0.4 eV off in HSE06 and 0.8 in r²SCAN, and up to 1.1 and 1.7 too low (MgO), and seven faces' affinities 0.3 and 0.4 eV off on average, and up to 0.9 and 1.2; the surface energy is untested."}, "notes": ["The band edges are the crystal's own, and leave out the face's states in the gap.", "The cut isn't flat, but goes round some atoms.", "The cut breaks 20.3 Ca–N (2.41 to 2.98 Å) bonds per nm², for the two new faces together.", "The slab is bare and stoichiometric. A learned potential (PET-OMat) chose its cut and starting positions, from which r²SCAN relaxed it, with its middle held. A reconstruction may have been missed.", "The remaining notes are on the crystal's structure and ground state.", "The gap in r²SCAN is typically 20 to 30% too narrow, by our tests."], "structure": {"cell": {"a": 6.022, "b": 9.885, "c": 8.964, "beta": 92}, "sites": [["Ca", "2e", 0.0902, 0.25, 0.1987], ["Ca", "4f", 0.0691, 0.5781, 0.1691], ["Ca", "4f", 0.2488, 0.078, 0.5049], ["Ca", "4f", 0.4321, 0.5558, 0.8336], ["Nb", "2e", 0.7204, 0.25, 0.438], ["Si", "2e", 0.324, 0.25, 0.938], ["Si", "2e", 0.5411, 0.25, 0.7223], ["N", "2e", 0.2467, 0.25, 0.7412], ["N", "2e", 0.4431, 0.25, 0.3332], ["N", "2e", 0.62, 0.25, 0.9158], ["N", "4f", 0.1155, 0.5986, 0.6575], ["N", "4f", 0.2327, 0.1007, 0.0181], ["N", "4f", 0.3664, 0.6098, 0.3695]], "relaxed_in": "r²SCAN", "starting_structure": "a calculated one from the Materials Project", "slab": {"atoms": 190, "thickness_A": 24.6, "surface_cell": {"a": 9.89, "b": 10.97, "gamma": 90.0}}}, "values": {"surface_energy_J_per_m2": 1.04, "ionisation_energy_eV": 3.67, "electron_affinity_eV": 1.26, "ionisation_energy_hse06_eV": 4.1, "electron_affinity_hse06_eV": 0.94, "gap_at_face_eV": 1.11, "filled_surface_states_above_valence_top_eV": 0.24, "empty_surface_states_below_conduction_bottom_eV": 1.06, "tensile_surface_stress_averaged_over_directions_N_per_m": 1.3, "outer_atoms_move_out_from_slab_middle_A": {"N": -0.15}}, "ground_state": {"method": "r²SCAN", "program": "dft", "energy_above_hull_meV_per_atom": 0, "magnetic_order": "none"}, "run_times": {"this_property": ["The learned potential PET-OMat, first guess at the structure, which DFT may not use (38 atoms): 13 s on 4 vCPUs (AMD EPYC).", "The learned potential PET-OMat, screening and relaxations of candidate slabs, 4 runs: from 90 s (at most 128 atoms, 1 face) to 12 min (at most 128 atoms, 13 faces) on 16 vCPUs (AMD EPYC), summing to 23 min.", "r²SCAN relaxation in a fixed cell, 8 runs (cell with vacuum): from 26 s (76 atoms, 6 k-points, 8 steps) to 2.9 min (190 atoms, 4 k-points, 6 steps) on 16 vCPUs (AMD EPYC), summing to 12 min.", "r²SCAN single point, 15 runs: from 12 s (38 atoms, 30 k-points) to 1.9 min (190 atoms, 6 k-points, cell with vacuum) on 16 vCPUs (AMD EPYC), summing to 12 min.", "r²SCAN single point (38 atoms, 24 k-points): 36 s on 4 vCPUs (AMD EPYC).", "r²SCAN single point with band energies, 5 runs: from 11 s (38 atoms, 24 k-points, bands at 1 k-point) to 4.2 min (190 atoms, 4 k-points, bands at 14 k-points, cell with vacuum) on 16 vCPUs (AMD EPYC), summing to 14 min.", "r²SCAN single point with band energies (38 atoms, 16 k-points, bands at 1 k-point): 25 s on 4 vCPUs (AMD EPYC).", "HSE06 single point with band energies (38 atoms, 24 k-points, bands at 2 k-points): 44 s on 32 vCPUs (AMD EPYC).", "HSE06 single point, 4 runs (cell with vacuum): from 89 s (76 atoms, 4 k-points) to 5.3 min (114 atoms, 4 k-points) on 16 vCPUs (AMD EPYC), summing to 13 min.", "Together these used 20 vCPU-hours.", "These runs were for 4 cuts of its faces together."]}}